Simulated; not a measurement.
{"fragment": "Si2Cl6", "formula": "Si2Cl6", "face": "Mo₃Si(110)", "about": "Part of a network of reactions for the thermal atomic layer deposition of Mo3Si on itself. The slab was cut from the crystal at rev-vdW-DF2's lattice (a = 4.891 Å), and is 6.7 Å thick, with its lowest 44% of atoms held and Si outermost. In rev-vdW-DF2 it had the lowest surface energy of 15 endings of 5 low-index faces that aren't polar, each in its smallest cell, at chemical potentials midway between those of the film's equilibria with its two neighbouring solids. In rev-vdW-DF2's tests of this slab with Cl, CO and an adatom, a finer k-mesh than the energies' moved an energy of adsorption by up to 0.008 eV (0.5%), a wider cell (where the site was the same) by 0.005 eV (0.3%), and more held layers by 0.05 eV (3.1%), where the percentages are of those energies' mean size.", "method": "Plane-wave PAW DFT. rev-vdW-DF2 made the structures and vibrations, from starts that learned potentials proposed, and r²SCAN+rVV10, optB88-vdW and RPBE are single points on those structures. optB88-vdW is close kin to rev-vdW-DF2, so their agreement shows little, and RPBE has no dispersion, so it binds large fragments too weakly. A star marks what is adsorbed. Each fragment is alone in its cell on a clean face, where a film that grows is crowded and rough. Energies are electronic, with no zero-point energy unless they say so. The slab is Mo48Si24, with its lowest 32 atoms held, in a cell of 1.35 nm² by 25 Å, with a dipole correction. Its k-mesh is 2×2 shifted for structures and 3×3 shifted for energies, which are extrapolated from a Gaussian smearing of 0.2 eV. Each energy had a search for lower electronic states. rev-vdW-DF2's also tested for a magnet, and the other methods have spin only where it found one. Free molecules and solids were relaxed in rev-vdW-DF2 too, in cells and meshes of their own, and each method has one cutoff for them and the slab. Atoms count as bonded within 1.22 times the sum of their covalent radii plus 0.1 Å, and hollows of different stacking aren't told apart. Wavenumbers are with the slab held still, so by the reduced mass the stretch of a bond to one of its atoms is too low, by up to about half where that atom is much the lighter.", "search": "The learned potential PET-MAD relaxed 112 starts, which were made by bringing the free molecule down onto the face, so a form that lies behind a barrier isn't among them. It then tried 96 changes to the lowest. Another learned potential relaxed 144 more starts. DFT relaxed 5 of the proposed structures.", "known_errors": ["Against 9 binding energies of H, O and small molecules on Ru, Rh and Ir, derived from measurements, the mean absolute error was 0.33 eV (29% of the mean size) in rev-vdW-DF2, 0.49 (43%) in r²SCAN+rVV10, 0.33 (29%) in optB88-vdW and 0.29 (25%) in RPBE. In rev-vdW-DF2, all of them were too strong. RPBE's error is mostly that of NH₃ and two alkanes, which it binds too weakly or not at all. In rev-vdW-DF2, 7 differences between them of over 0.2 eV (0.61 on average) were 25% off, and 100% had the right sign. So rev-vdW-DF2 missed our pass mark (0.2 eV and 25%, with differences under 50% off and 85% right in sign). Trends between faces are barely tested. No measured case had a halogen, a precursor or a large ligand, or was on Mo or a compound.", "A random 75 early fragments were searched again, about three times as hard and from another seed. In rev-vdW-DF2 that found a state over 0.1 eV lower (3% of a mean formation energy) in 6 of them, by at most 0.8 eV. The larger ones among them had had about 50 to 65 starts on PET-MAD, where later ones have 112."], "adsorption_energy_eV": {"reaction": "Si2Cl6(g) → Si2Cl6*", "rev-vdW-DF2": -0.66, "r²SCAN+rVV10": -0.71, "optB88-vdW": -0.74, "RPBE": 0.93, "range": "1.67 eV, 220% of their mean size (0.08 eV without RPBE)", "signs": "differ, but only by RPBE's"}, "formation_energy_eV": {"reaction": "6 HCl(g) + 2 SiH4(g) → Si2Cl6* + 7 H2(g)", "rev-vdW-DF2": -5.4, "r²SCAN+rVV10": -5.63, "optB88-vdW": -5.65, "RPBE": -3.08, "range": "2.57 eV, 52% of their mean size (0.25 eV without RPBE)", "signs": "agree"}, "desorption": {"about": "Whole, by detailed balance with an ideal gas, assuming that every collision sticks with no barrier, on 15 sites a nm². It may react sooner. The adsorbate's atoms vibrate harmonically on a rigid slab, with imaginary modes and those under 50 cm⁻¹ raised to that, which understates the entropy of what is loosely bound.", "°C": [200, 300, 400], "rev-vdW-DF2_zero_point_change_on_adsorbing_eV": 0.01, "free_energy_of_adsorption_at_10_Pa_eV": {"rev-vdW-DF2": [0.68, 0.94, 1.2], "r²SCAN+rVV10": [0.63, 0.89, 1.15], "optB88-vdW": [0.59, 0.86, 1.12]}, "log10_rate_constant_per_s": {"rev-vdW-DF2": [10.9, 11.9, 12.6], "r²SCAN+rVV10": [10.4, 11.5, 12.3], "optB88-vdW": [10.0, 11.2, 12.0], "range": [0.9, 0.7, 0.6]}, "unbound_at_this_structure_or_too_weakly_bound_for_a_rate_in": ["RPBE"]}, "in_rev-vdW-DF2": {"bonded": "Cl to 1 Mo (×3)", "bonds_to_the_slab_Å": {"Cl3–Mo(s)": [2.93], "Cl4–Mo(s)": [2.8], "Cl6–Mo(s)": [2.88]}, "own_bonds_Å": {"Cl1–Si2": 2.06, "Si2–Cl3": 2.08, "Si2–Cl4": 2.09, "Si2–Si5": 2.35, "Si5–Cl6": 2.08, "Si5–Cl7": 2.04, "Si5–Cl8": 2.06}, "bader_charge_e": -0.18, "bader_charges_e": {"Cl1": -0.71, "Si2": 2.03, "Cl3": -0.73, "Cl4": -0.73, "Si5": 2.13, "Cl6": -0.74, "Cl7": -0.73, "Cl8": -0.71}, "work_function_eV": {"clean": 4.7, "with_it": 4.37}, "d_band_centre_of_the_bonded_atoms_when_clean_eV": -0.28, "largest_move_of_a_slab_atom_Å": 0.07, "wavenumbers_cm-1": "26 32 38 42 52 52 84 86 95 109 126 138 168 174 181 199 217 307 407 510 517 532 552 569", "poses_and_their_eV_above_it_on_the_structures_mesh": [["Cl to 1 Mo (×3)", 0.0], ["no bond to the slab", 0.07], ["no bond to the slab", 0.08]], "structure_Å": "Cl1 0.00 0.00 5.09; Si2 0.76 0.03 3.18; Cl3 0.27 -1.82 2.38; Cl4 -0.26 1.62 2.28; Si5 3.09 0.32 3.34; Cl6 4.15 -1.15 2.30; Cl7 3.63 2.21 2.81; Cl8 3.63 0.02 5.30; Mo(s) 0.57 -1.60 -0.53; Mo(s) -0.31 1.40 -0.51; Mo(s) 3.71 -1.42 -0.53"}, "run_times": ["a search for a fragment's poses with the learned potential PET-MAD (80 atoms): 651 s on 16 vCPUs (AMD EPYC).", "relaxations with a learned potential, and not DFT (80 atoms): 12 s on one shared H100.", "rev-vdW-DF2 relaxation of a slab, 6 runs (72 to 80 atoms): 31 to 318 s each on 16 vCPUs (AMD EPYC).", "rev-vdW-DF2 single point on a slab, with a search for lower electronic states, 4 runs (72 to 80 atoms): 15 to 385 s each on 16 vCPUs (AMD EPYC).", "r²SCAN+rVV10 single point on a slab, with a search for lower electronic states, 2 runs (72 to 80 atoms): 108 to 138 s each on 16 vCPUs (AMD EPYC).", "optB88-vdW single point on a slab, with a search for lower electronic states, 2 runs (72 to 80 atoms): 43 to 71 s each on 16 vCPUs (AMD EPYC).", "RPBE single point on a slab, with a search for lower electronic states, 2 runs (72 to 80 atoms): 35 to 60 s each on 16 vCPUs (AMD EPYC).", "rev-vdW-DF2 force constants of an adsorbate by finite differences in the DFT code, 2 runs (80 atoms): 481 to 518 s each on 16 vCPUs (AMD EPYC)."]}